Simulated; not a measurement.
{"formula": "Ag2CrBr6", "space_group": "P-1", "property": "Bader charges", "method": {"name": "r²SCAN+U+rVV10 (U = 1 eV on Cr), with Bader's analysis of the density", "program": "our DFT code", "known_error": "In our tests on over 100 crystals, our DFT code's and VASP's mean charges of an element differed by 0.01 e in the median, and by about 0.3 e at most, in perchlorates, where our DFT code's match a calculation with all the electrons."}, "notes": ["A Bader charge is not an oxidation state: in a salt it's usually smaller, and in an alloy it also counts how the atoms share the space.", "Our own script averages the atoms' charges, and gives any maximum of the density on a bond between two like atoms of a non-metal or metalloid to those atoms.", "Electrons between the atoms, as in an electride, count as an atom's unless the density has a maximum there.", "The remaining notes are on the crystal's structure and ground state.", "r²SCAN+U+rVV10 can choose the wrong magnetic order, or give one to a crystal that really has none."], "caution": "The crystal's structure or ground state is in some doubt; see the notes after the results.", "structure": {"cell": {"a": 6.653, "b": 6.671, "c": 7.146, "alpha": 117.37, "beta": 90.73, "gamma": 117.46}, "sites": [["Ag", "2i", 0.3261, 0.6644, 0.9937], ["Cr", "1a", 0, 0, 0], ["Br", "2i", 0.1004, 0.8767, 0.2549], ["Br", "2i", 0.2157, 0.828, 0.7489], ["Br", "2i", 0.3753, 0.4567, 0.2309]], "relaxed_in": "r²SCAN+U+rVV10 (U = 1 eV on Cr)", "starting_structure": "a calculated one, made by putting other elements into a structure from the Materials Project or the Crystallography Open Database and relaxing it with the learned potential PET-OMat"}, "values": {"mean_charges_e": {"Ag": 0.6, "Cr": 1.49, "Br": -0.45}, "mean_basin_volumes_Å3": {"Ag": 18.8, "Cr": 10.1, "Br": 31.9}}, "ground_state": {"method": "r²SCAN+U+rVV10", "program": "our DFT code", "energy_above_hull_meV_per_atom": 25, "magnetic_order": "ferromagnetic", "kind_of_order_is_decided_in_this_method": false}, "notes_on_the_results": {"notes": ["The remaining notes are on the crystal's structure and ground state.", "The crystal's relaxation began in space group R-3 with 9 atoms in the primitive cell, and didn't keep that symmetry.", "The magnetic order is undecided, since the lowest states are too close to rank with confidence.", "The crystal comes out as a metal with its U, which suits insulators: a U favours moments, and an order of charges or orbitals that would open a gap can be missed."]}, "run_times": {"this_property": ["Our DFT code, r²SCAN+U+rVV10 single point with Bader charges (18 atoms, 256 k-points, spin-polarised): 2.9 min on 16 vCPUs (Intel Xeon)."]}}